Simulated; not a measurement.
{"formula": "RbNiIrCl6", "space_group": "P312", "property": "Bader charges", "method": {"name": "r²SCAN+U+rVV10 (U = 2.4 eV on Ni), with Bader's analysis of the density", "program": "our DFT code", "known_error": "In our tests on over 100 crystals, our DFT code's and VASP's mean charges of an element differed by 0.01 e in the median, and by about 0.3 e at most, in perchlorates, where our DFT code's match a calculation with all the electrons."}, "notes": ["A Bader charge is not an oxidation state: in a salt it's usually smaller, and in an alloy it also counts how the atoms share the space.", "Our own script averages the atoms' charges, and gives any maximum of the density on a bond between two like atoms of a non-metal or metalloid to those atoms.", "The values leave out spin–orbit coupling.", "The remaining notes are on the crystal's structure and ground state.", "In our tests on five chlorides and bromides, the gap in r²SCAN with a U was up to 1.5 eV too narrow.", "With spin–orbit coupling a gap in r²SCAN+U+rVV10 is usually too narrow, so it needn't be nearer the real one than the gap without.", "r²SCAN+U+rVV10 can choose the wrong magnetic order, or give one to a crystal that really has none."], "caution": "The crystal's structure or ground state is in some doubt; see the notes after the results.", "structure": {"cell": {"a": 6.133, "c": 7.384}, "sites": [["Rb", "1a", 0, 0, 0], ["Ni", "1d", "1/3", "2/3", 0.5], ["Ir", "1f", "2/3", "1/3", 0.5], ["Cl", "6l", 0.363, 0.0072, 0.6805]], "relaxed_in": "r²SCAN+U+rVV10 (U = 2.4 eV on Ni)", "starting_structure": "a calculated one from the Alexandria database"}, "values": {"mean_charges_e": {"Rb": 0.89, "Ni": 1.17, "Ir": 1.07, "Cl": -0.52}, "mean_basin_volumes_Å3": {"Rb": 28.3, "Ni": 10.1, "Ir": 14.8, "Cl": 27.7}}, "ground_state": {"method": "r²SCAN+U+rVV10", "program": "our DFT code", "energy_above_hull_meV_per_atom": 34, "magnetic_order": "ferromagnetic", "kind_of_order_is_decided_in_this_method": false}, "notes_on_the_results": {"notes": ["The basins leave out 9% of the cell, where the density is under 0.001 electrons per bohr³.", "The remaining notes are on the crystal's structure and ground state.", "The magnetic order is undecided, since the lowest states are too close to rank with confidence."]}, "run_times": {"this_property": ["Our DFT code, r²SCAN+U+rVV10 single point with Bader charges (9 atoms, 192 k-points, spin-polarised): 2.0 min on 4 vCPUs (Intel Xeon)."]}}